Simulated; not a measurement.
{"formula": "Ni2MnO2(BO3)", "space_group": "Pbam", "property": "Bader charges", "method": {"name": "r²SCAN+U (U = 2.4 eV on Ni and 1.7 eV on Mn), with Bader's analysis of the density", "program": "our DFT code", "known_error": "In our tests on over 100 crystals, our DFT code's and VASP's mean charges of an element differed by 0.01 e in the median, and by about 0.3 e at most, in perchlorates, where our DFT code's match a calculation with all the electrons."}, "notes": ["Sites are numbered by element in the order of the structure's list, and are given only where an element's atoms differ by 0.05 e or more.", "A Bader charge is not an oxidation state: in a salt it's usually smaller, and in an alloy it also counts how the atoms share the space.", "Our own script averages the atoms' charges, and gives any maximum of the density on a bond between two like atoms of a non-metal or metalloid to those atoms.", "The remaining notes are on the crystal's structure and ground state.", "In our tests on oxides, the gap in r²SCAN with a U missed measured ones by 0.5 eV on average, and was about as often too wide as too narrow.", "r²SCAN+U can choose the wrong magnetic order, or give one to a crystal that really has none."], "caution": "The crystal's structure or ground state is in some doubt; see the notes after the results.", "structure": {"cell": {"a": 9.125, "b": 12.58, "c": 2.946}, "sites": [["Ni", "2a", 0, 0, 0], ["Ni", "2d", 0, 0.5, 0.5], ["Ni", "4g", 0.004, 0.2805, 0], ["Mn", "4h", 0.2412, 0.1153, 0.5], ["B", "4h", 0.2208, 0.8612, 0.5], ["O", "4g", 0.1109, 0.1429, 0], ["O", "4g", 0.1179, 0.58, 0], ["O", "4h", 0.1269, 0.3605, 0.5], ["O", "4h", 0.1446, 0.7667, 0.5], ["O", "4h", 0.1463, 0.956, 0.5]], "relaxed_in": "r²SCAN+U (U = 2.4 eV on Ni and 1.7 eV on Mn)", "starting_structure": "a guess, made by putting other elements into another crystal's structure, and relaxing or resizing it with learned potentials"}, "values": {"mean_charges_e": {"Ni": 1.36, "Mn": 1.83, "B": 2.41, "O": -1.39}, "charges_of_unlike_sites_e": {"O1": -1.19, "O2": -1.25, "O3": -1.48, "O4": -1.51, "O5": -1.51}, "mean_basin_volumes_Å3": {"Ni": 8.6, "Mn": 7.8, "B": 1.5, "O": 11.6}}, "ground_state": {"method": "r²SCAN+U", "program": "our DFT code", "energy_above_hull_meV_per_atom": 0, "magnetic_order": "antiferromagnetic"}, "notes_on_the_results": {"notes": ["The remaining notes are on the crystal's structure and ground state.", "In rougher runs, whose k-points may differ, another magnetic order lies only 1.7 meV per Ni or Mn atom above the one that is given, and has a gap in r²SCAN+U that is about 0.4 eV narrower.", "In its magnetic order, a distortion shifts atoms by up to 0.01 Å, which is averaged out in the structure that is given."]}, "run_times": {"this_property": ["Our DFT code, r²SCAN+U single point with Bader charges (72 atoms, 60 k-points, spin-polarised): 4.2 min on 16 vCPUs (AMD EPYC)."]}}